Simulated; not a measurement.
{"formula": "Mg6AgGa3", "space_group": "P2_1/m", "property": "orbital make-up of the electronic states", "method": {"name": "r²SCAN, with Löwdin's projections of the states", "program": "our DFT code", "known_error": "In our tests on 61 crystals, our DFT code and VASP agreed within 0.05 eV on a centre and 1 point on a share nine times in ten, but another choice of orbitals often changes a share by 10 to 60% of itself, and typically moves a centre by 0.1 eV, or by 0.3 for an early metal's d and 0.7 for a metal's p."}, "notes": ["Our DFT code projects the states on free atoms' orbitals, made orthogonal by Löwdin's method, and our own script averages over energy, so counts and shares are approximate.", "A shell's centre is the mean energy of the middle 80% of its filled states, over all its element's atoms, and its marks are the means around their 10% and 90% points. Its count includes its share of the bonds, so a formally empty shell has one too.", "Energies are from the Fermi level, and states are counted down to −12 eV, or −17 for Ga 4s and Ga 4p. A shell may have gaps between its marks, so its centre is a mean and needn't be a level. Weight in a distant band can pull a mark far out, and the centre too.", "Densities of states are of both spins, and are converged to about 5%, except beside narrow peaks and in dips. Those at the Fermi level are averaged over about 0.1 eV, so beside a steep edge they take in its tail."], "caution": "Some of these results are doubtful; see the notes after them.", "structure": {"cell": {"a": 7.998, "b": 4.852, "c": 10.585, "beta": 111.78}, "sites": [["Mg", "2e", 0.0304, 0.25, 0.4259], ["Mg", "2e", 0.2457, 0.25, 0.0108], ["Mg", "2e", 0.3491, 0.25, 0.3374], ["Mg", "2e", 0.412, 0.25, 0.6363], ["Mg", "2e", 0.6509, 0.25, 0.2061], ["Mg", "2e", 0.8336, 0.25, 0.8336], ["Ag", "2e", 0.5436, 0.25, 0.9225], ["Ga", "2e", 0.1062, 0.25, 0.7229], ["Ga", "2e", 0.728, 0.25, 0.5262], ["Ga", "2e", 0.9598, 0.25, 0.1328]], "relaxed_in": "r²SCAN", "starting_structure": "a calculated one from the Alexandria database"}, "values": {"filled_shells": {"Ag 4d": {"electrons_per_atom": 9.9, "centre_eV": -5.57, "lower_mark_eV": -6.1, "upper_mark_eV": -4.9}, "Ga 4s": {"electrons_per_atom": 1.6, "centre_eV": -6.15, "lower_mark_eV": -8.9, "upper_mark_eV": -1.7}, "Ga 4p": {"electrons_per_atom": 3.1, "centre_eV": -2.96, "lower_mark_eV": -6.5, "upper_mark_eV": -0.7}}, "states_at_the_fermi_level_per_eV_per_atom": 0.33, "mean_states_per_eV_per_atom_in_ranges_from_the_fermi_level": {"−1.5 to 0 eV": 0.3, "−0.3 to 0 eV": 0.27, "0 to 0.3 eV": 0.35, "0 to 1.5 eV": 0.36}, "shares_at_the_fermi_level_percent": {"Ga 4p": 40, "Ga 4s": 9, "Ag 4d": 1, "the rest": 50}, "states_at_the_fermi_level_per_eV_per_atom_of_its_element": {"Ag 4d": 0.034, "Ga 4s": 0.1, "Ga 4p": 0.44}}, "ground_state": {"method": "r²SCAN", "program": "our DFT code", "energy_above_hull_meV_per_atom": 46, "magnetic_order": "none"}, "notes_on_the_results": {"notes": ["Within 1.5 eV of the Fermi level the density of states, per eV and atom and averaged over about 0.1 eV, is highest (0.38) at +1.35 eV. Within 1.5 eV of the Fermi level it is lowest (0.26) at −0.20 eV.", "The rest of the states lies in shells that aren't named, such as most elements' outer s, or in no orbital, as between the atoms. At the Fermi level it is so large that the named shells are a poor description. Most metals' empty p shells aren't projected on, so their neighbours' counts and shares take in part of that weight."]}, "run_times": {"this_property": ["Our DFT code, r²SCAN single point with density of states (20 atoms, 160 k-points, 882-point k-mesh for the density of states): 2.4 min on 16 vCPUs (Intel Xeon)."]}}